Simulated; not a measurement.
{"formula": "Pd5Zn2Al", "space_group": "I4/mmm", "property": "plasma frequency and Fermi velocity", "method": {"name": "r²SCAN", "program": "The DFT code and BoltzTraP2 26.3.1", "known_error": "In our tests on 28 metals, its plasma frequencies missed the measured ones by 13% in the median and were mostly too high, most of all in the magnets Fe and FeSn, at 1.7 and 2.6 times the measured."}, "notes": ["BoltzTraP2 interpolated the bands from 525 irreducible k-points. The sums over the Fermi surface are at 300 K, without spin–orbit coupling. The plasma frequency is Drude's, unscreened. All electrons are taken to have one mean free path λ, which isn't calculated. Correlations that make electrons heavier are left out.", "The remaining notes are on the crystal's structure and ground state.", "The crystal lies 40 meV per atom above another structure of this formula, one from Alexandria in space group Pbam."], "values": {"plasma_frequency_eV": 5.15, "rms_fermi_velocity_1e5_m_per_s": 6.91, "resistivity_times_mean_free_path_1e-16_ohm_m2": 13.4, "lowest_plasma_frequency_eV": 4.84, "highest_plasma_frequency_eV": 5.74, "resistivity_times_mean_free_path_along_best_axis_1e-16_ohm_m2": 10.5, "resistivity_times_mean_free_path_along_worst_axis_1e-16_ohm_m2": 15.6}, "structure": {"cell": {"a": 4.048, "c": 13.888}, "sites": [["Pd", "2a", 0, 0, 0], ["Pd", "8g", 0, 0.5, 0.1314], ["Zn", "4e", 0, 0, 0.2487], ["Al", "2b", 0, 0, 0.5]], "relaxed_in": "r²SCAN", "starting_structure": "a guess, made by putting other elements into a known structure and scaling its cell"}, "ground_state": {"method": "r²SCAN", "program": "dft", "energy_above_hull_meV_per_atom": 40, "magnetic_order": "none"}, "notes_on_the_results": {"notes": ["The plasma frequency is 4.84 eV in the ab plane and 5.74 along c, with a root mean square of 5.15. On their own k-mesh, these sums have 0.30 states per eV and atom at the Fermi level.", "The resistivity times λ is 15.6 × 10⁻¹⁶ Ω m² in the ab plane and 10.5 along c, with a harmonic mean of 13.4."]}, "run_times": {"this_property": ["r²SCAN single point with band energies, 2 runs (8 atoms, 400 k-points): 21 s (bands at 180 k-points) and 22 s (bands at 87 k-points) on 4 vCPUs (Intel Xeon).", "r²SCAN single point with band energies, 3 runs (8 atoms, 400 k-points): from 7 s (bands at 320 k-points) to 12 s (bands at 525 k-points) on 16 vCPUs, summing to 29 s.", "BoltzTraP2, band interpolation and Boltzmann transport, 3 runs (8 atoms, 5 bands): from 11 s (87 irreducible k-points) to 12 s (525 irreducible k-points) on 4 vCPUs (AMD EPYC), summing to 35 s.", "Together these used 13 vCPU-minutes."]}}